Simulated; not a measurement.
{"fragment": "Co(tmeda)Cl2", "formula": "CoC6H16N2Cl2", "covered_by": "Si*, 26 in the cell, or 16.6 a nm²", "abbreviations": {"tmeda": "tetramethylethylenediamine, C6H16N2"}, "face": "CoSi(100)", "about": "Part of a network of reactions for the thermal atomic layer deposition of CoSi on itself. The slab was cut from the crystal at rev-vdW-DF2's lattice (a = 4.419 Å), and is 7.5 Å thick, with its lowest 50% of atoms held and Co and Si outermost. In rev-vdW-DF2 it had the lowest surface energy, by only 1 to 3%, of 29 endings of 6 low-index faces that aren't polar, each in its smallest cell, at chemical potentials midway between those of the film's equilibria with its two neighbouring solids. In rev-vdW-DF2's tests of this slab with Cl, CO and an adatom, a finer k-mesh than the energies' moved an energy of adsorption by up to 0.008 eV (0.5%), a wider cell (where the site was the same) by 0.005 eV (0.3%), and more held layers by 0.01 eV (0.7%), where the percentages are of those energies' mean size. The clean slab has no moment in rev-vdW-DF2, but r²SCAN+rVV10 has a magnetic state that is 20 meV an atom lower, which isn't used.", "method": "Plane-wave PAW DFT in our DFT code. rev-vdW-DF2 made the structures and vibrations, from starts that learned potentials proposed, and r²SCAN+rVV10, optB88-vdW and RPBE are single points on those structures. optB88-vdW is close kin to rev-vdW-DF2, so their agreement shows little. RPBE has no dispersion, so it binds large fragments too weakly, to the slab and to each other. A star marks what is adsorbed. Energies are electronic, with no zero-point energy unless they say so. PET-MAD ran with D3 dispersion. The slab is Co64Si64, with its lowest 64 atoms held, in a cell of 1.56 nm² by 30 Å, with a dipole correction. Its k-mesh is 2×2 shifted for structures and 2×2 shifted for energies, which are extrapolated from a Gaussian smearing of 0.2 eV. Each energy had a search for lower electronic states. rev-vdW-DF2's also tested for a magnet, and the other methods have spin only where it found one. In a bond or a structure the slab's atoms are marked (s) and the layer's (l), and z is from the slab's highest atom under the layer alone. Atoms count as bonded within 1.22 times the sum of their covalent radii plus 0.1 Å, and hollows of different stacking aren't told apart. Wavenumbers are with the slab held still, so by the reduced mass the stretch of a bond to one of its atoms is too low, by up to about half where that atom is much the lighter. The layer is held still too, so the stretch of a heavy atom's bond to one of its light atoms can be several times too low. The layer serves as the surface. Its atoms stay near their places in the lowest arrangement found in which all touch the slab, and none of the slab's moves by over about 1.8 Å. Each energy is taken against that layer alone. Whatever the equation names is added to the whole layer. Whether such a layer would form, or last at a process's temperature, isn't tested here.", "the_layer_alone_in_rev-vdW-DF2": {"copies_by_their_bonds": {"Si to 1 Co and 1 Si": 10, "Si to 1 Co": 5, "Si to 2 Co and 2 Si": 4, "Si to 2 Co and 3 Si": 4, "Si to 1 Si": 2, "Si to 2 Co and 1 Si": 1}, "contacts_of_bonding_length_between_copies": {"Si–Si": 47}}, "known_errors": ["Against 9 binding energies of H, O and small molecules on Ru, Rh and Ir, derived from measurements, the mean absolute error was 0.33 eV (29% of the mean size) in rev-vdW-DF2, 0.49 (43%) in r²SCAN+rVV10, 0.33 (29%) in optB88-vdW and 0.29 (25%) in RPBE. In rev-vdW-DF2, all of them were too strong. RPBE's error is mostly that of NH₃ and two alkanes, which it binds too weakly or not at all. In rev-vdW-DF2, 7 differences between them of over 0.2 eV (0.61 on average) were 25% off, and 100% had the right sign. So rev-vdW-DF2 missed our pass mark (0.2 eV and 25%, with differences under 50% off and 85% right in sign). Trends between faces are barely tested. No measured case had a halogen, a precursor or a large ligand, or was on Mo or a compound.", "In all 26 whole reactions that were checked against tabulated enthalpies (of metal halides, carbonyls and RuO₄), all four methods put the way from the gaseous precursor to the film too far uphill, by a mean 1.6 to 1.9 eV a molecule (47% to 57% of the mean size). Their spread doesn't show this error, and how it's shared among the steps is unknown.", "That check is of clean faces. Among spectators only two values were checked, water's binding among O on Ru and CO's barrier to burning among O on Rh (with 0.44 of a layer, against the measured 0.5), and the mean absolute error was 0.18 eV (20% of the mean size) in rev-vdW-DF2, 0.33 (37%) in r²SCAN+rVV10, 0.18 (21%) in optB88-vdW and 0.27 (30%) in RPBE. These are too few for a pass.", "A lower arrangement may exist. A fragment that is no step's reactant has seldom had such a start.", "Of 161 random states and tops on covered faces, a search twice as long from another seed found one lower by over 0.1 eV for 29 (18%), by 1.12 eV at most, and only a higher one for 25. It found one for 1 of the 2 that had none.", "In 14 random cases with no spin in the narrower cells, VASP's r²SCAN+rVV10 gave the saddles' heights over their two ends within 0.008 eV of this program's on average (1.0% of their mean size), and 0.04 eV at worst."], "search": "The learned potential PET-MAD relaxed 112 starts, and then 96 changes to the lowest. The starts brought the free molecule down onto the layer, and as that could bond its centre to the surface, 72 more were docked. Another learned potential relaxed the lowest again, with more starts. DFT relaxed 4 of the proposed structures.", "reaction": "Co(tmeda)Cl2(g) → Co(tmeda)Cl2*", "its_energy_eV": {"covered": {"r²SCAN+rVV10": -2.17, "optB88-vdW": -3.04, "RPBE": -0.74, "signs": "agree"}, "clean": {"rev-vdW-DF2": -3.72, "r²SCAN+rVV10": -3.18, "optB88-vdW": -3.66, "RPBE": -1.14}}, "rise_from_the_clean_face_eV": {"r²SCAN+rVV10": 1.01, "optB88-vdW": 0.61, "RPBE": 0.4, "signs": "agree"}, "in_rev-vdW-DF2": {"bonded": "Co to 2 Si", "bonded_on_the_clean_face": "Co to 2 Co and 2 Si; N to 1 Co; Cl to 1 Co (×2)", "bonds_to_the_slab_Å": {"Co1–Si(l)": [2.18, 2.23]}, "own_bonds_Å": {"Co1–N6": 2.23, "C2–N6": 1.48, "N6–C7": 1.48, "N6–C11": 1.48, "C11–C14": 1.52, "Co1–N17": 2.18, "C14–N17": 1.49, "N17–C18": 1.48, "N17–C22": 1.48, "Co1–Cl26": 2.26, "Co1–Cl27": 2.27}, "bader_charge_e": -0.59, "bader_charges_e": {"Co1": 0.35, "C2": 0.31, "N6": -0.93, "C7": 0.3, "C11": 0.31, "C14": 0.3, "N17": -0.92, "C18": 0.29, "C22": 0.3, "Cl26": -0.58, "Cl27": -0.57}, "work_function_eV": {"the_layer_alone": 4.47, "with_it": 3.53}, "wavenumbers_cm-1": "43 47 54 73 84 103 116 134 155 169 188 199 218 232 241 247 266 268 278 289 296 319 337 378 381 444 447 458 484 573 763 787 915 940 986 992 1005 1026 1047 1080 1082 1104 1145 1167 1193 1224 1229 1268 1269 1332 1367 1385 1390 1408 1416 1420 1425 1429 1434 1438 1442 1445 1449 1454 1456 2877 2888 2891 2894 2898 2903 2988 2989 2995 3005 3007 3016 3051 3054 3067 3072", "structure_Å": "Co1 0.00 0.00 4.61; C2 -1.36 1.63 6.92; H3 -2.08 2.01 6.19; H4 -0.48 2.29 6.88; H5 -1.80 1.67 7.94; N6 -1.01 0.24 6.58; C7 -2.23 -0.57 6.72; H8 -3.00 -0.18 6.03; H9 -2.62 -0.51 7.76; H10 -2.02 -1.61 6.46; C11 0.04 -0.27 7.50; H12 0.03 -1.37 7.44; H13 -0.20 0.01 8.55; C14 1.41 0.27 7.12; H15 1.39 1.36 7.06; H16 2.16 -0.02 7.88; N17 1.82 -0.23 5.78; C18 2.96 0.58 5.29; H19 3.30 0.18 4.33; H20 3.80 0.53 6.01; H21 2.64 1.62 5.15; C22 2.31 -1.63 5.89; H23 1.53 -2.29 6.29; H24 3.21 -1.66 6.53; H25 2.57 -2.00 4.89; Cl26 -0.46 -2.22 4.60; Cl27 0.34 2.23 4.39; Si(l) -1.62 0.24 3.17; Si(l) 0.77 -0.28 2.53"}, "notes": ["Co(tmeda)Cl2* is bound differently on the clean face (Co to 2 Co and 2 Si; N to 1 Co; Cl to 1 Co (×2)), so the two faces' values are of unlike states."], "doubts": ["Some of these results are doubtful; see the notes after them."], "notes_on_the_results": {"doubts": ["Co(tmeda)Cl2* moves distant atoms of the slab or the layer by up to 1.21 Å, so its energy may include a change of the face itself.", "In rev-vdW-DF2 2 of 4 starts of Co(tmeda)Cl2* didn't stay as they were. The lowest of those moved an atom of the surface by 1.8 Å, 0.33 eV below the given state, which may be short-lived.", "Co(tmeda)Cl2* on the clean face has a moment, but r²SCAN+rVV10 would make the whole slab a magnet. So that method ran without spin, and its energy includes rev-vdW-DF2's change with spin, of -0.00 eV."]}, "run_times": ["a search for a fragment's layers with the learned potential PET-MAD (160 atoms): 7,965 s on 16 vCPUs (AMD EPYC).", "anneals by molecular dynamics, and relaxations with a learned potential, and not DFT (154 atoms): 121 s on one shared H100.", "relaxations with a learned potential, and not DFT, 2 runs (154 to 181 atoms): 2 to 54 s each on one shared H100.", "rev-vdW-DF2 relaxation of a slab in our DFT code, 9 runs (154 to 181 atoms): 181 to 1,051 s each on 16 vCPUs (AMD EPYC, Intel Xeon).", "rev-vdW-DF2 single point on a slab in our DFT code, with a search for lower electronic states, 4 runs (154 to 181 atoms): 72 to 2,001 s each on 16 vCPUs (Intel Xeon).", "a search for a fragment's poses with the learned potential PET-MAD (181 atoms): 4,692 s on 16 vCPUs (Intel Xeon).", "r²SCAN+rVV10 single point on a slab in our DFT code, with a search for lower electronic states, 2 runs (154 to 181 atoms): 391 to 515 s each on 16 vCPUs (AMD EPYC, Intel Xeon).", "optB88-vdW single point on a slab in our DFT code, with a search for lower electronic states, 2 runs (154 to 181 atoms): 89 to 165 s each on 16 vCPUs (AMD EPYC).", "RPBE single point on a slab in our DFT code, with a search for lower electronic states, 2 runs (154 to 181 atoms): 44 to 96 s each on 16 vCPUs (AMD EPYC, Intel Xeon).", "rev-vdW-DF2 force constants of an adsorbate by finite differences in our DFT code, 5 runs (181 atoms): 1,892 to 4,633 s each on 16 vCPUs (AMD EPYC, Intel Xeon)."]}